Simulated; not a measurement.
{"formula": "Sr2CoSbN", "space_group": "P4/mmm", "property": "band gap", "method": {"name": "HSE06, without phonons or spin–orbit coupling", "program": "dft", "known_error": "In our tests HSE06 left no gap in two magnets that are measured to have one of about 1 eV or more."}, "notes": ["The calculation keeps the crystal's symmetry, so it could miss a gap that needs orbitals or charges to order, or atoms to pair.", "The remaining notes are on the crystal's structure and ground state.", "r²SCAN can give a metal moments that are too large, or that the real one lacks, and can choose the wrong order.", "r²SCAN puts the magnetic metals Cr, Fe and Co too low in energy beside many of their compounds, so this crystal's energy above the hull may be too high."], "structure": {"cell": {"a": 5.666, "c": 3.603}, "sites": [["Sr", "2e", 0, 0.5, 0.5], ["Co", "1a", 0, 0, 0], ["Sb", "1c", 0.5, 0.5, 0], ["N", "1b", 0, 0, 0.5]], "relaxed_in": "r²SCAN", "starting_structure": "a calculated one from the Alexandria database"}, "values": {"band_gap_eV": 0.0}, "ground_state": {"method": "r²SCAN", "program": "dft", "energy_above_hull_meV_per_atom": 71, "band_gap_eV": 0.0, "band_gap_with_spin_orbit_eV": 0.0, "magnetic_order": "antiferromagnetic"}, "run_times": {"this_property": ["HSE06 single point with band energies, 2 runs (10 atoms, 4×4×4 k-mesh, bands at 4 k-points, spin-polarised): 35 to 46 s each on 16 vCPUs (AMD EPYC).", "PBEsol+U single point, 2 runs (10 atoms, 16 k-points, spin-polarised): 9 to 10 s each on 4 vCPUs (Intel Xeon).", "PBEsol+U search for the lowest filling of the orbitals (10 atoms, 16 k-points, spin-polarised, light settings): 32 s on 4 vCPUs (AMD EPYC).", "Together these used 25 vCPU-minutes."]}}